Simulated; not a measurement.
{"formula": "FeRhP6", "space_group": "C2/m", "property": "Bader charges", "method": {"name": "r²SCAN, with Bader's analysis of the density", "program": "our DFT code", "known_error": "In our tests on over 100 crystals, our DFT code's and VASP's mean charges of an element differed by 0.01 e in the median, and by about 0.3 e at most, in perchlorates, where our DFT code's match a calculation with all the electrons."}, "notes": ["Sites are numbered by element in the order of the structure's list, and are given only where an element's atoms differ by 0.05 e or more.", "A Bader charge is not an oxidation state: in a salt it's usually smaller, and in an alloy it also counts how the atoms share the space.", "Our own script averages the atoms' charges, and gives any maximum of the density on a bond between two like atoms of a non-metal or metalloid to those atoms.", "Electrons between the atoms, as in an electride, count as an atom's unless the density has a maximum there.", "The remaining notes are on the crystal's structure and ground state.", "r²SCAN puts the magnetic metals Cr, Fe and Co too low in energy beside many of their compounds, so one that has been made can seem unstable, most of all where that element is among its competing phases.", "r²SCAN can give a metal moments that are too large, or that the real one lacks, and can choose the wrong order."], "caution": "The crystal's structure or ground state is in some doubt; see the notes after the results.", "structure": {"cell": {"a": 11.128, "b": 7.9, "c": 7.885, "beta": 134.78}, "sites": [["Fe", "4e", 0.25, 0.25, 0], ["Rh", "4f", 0.25, 0.25, 0.5], ["P", "4i", 0.138, 0, 0.2807], ["P", "4i", 0.1458, 0, 0.9971], ["P", "8j", 0.0078, 0.3543, 0.6502], ["P", "8j", 0.1463, 0.3579, 0.1383]], "relaxed_in": "r²SCAN", "starting_structure": "a calculated one from the Alexandria database"}, "values": {"mean_charges_e": {"Fe": 0.44, "Rh": -0.02, "P": -0.07}, "charges_of_unlike_sites_e": {"P1": 0.0, "P2": -0.14, "P3": -0.07, "P4": -0.07}, "mean_basin_volumes_Å3": {"Fe": 10.3, "Rh": 15.6, "P": 16.1}}, "ground_state": {"method": "r²SCAN", "program": "our DFT code", "energy_above_hull_meV_per_atom": 44, "magnetic_order": "antiferromagnetic"}, "notes_on_the_results": {"notes": ["The remaining notes are on the crystal's structure and ground state.", "The ground state's bands, in r²SCAN, touch or overlap only slightly, and that functional can close a real gap."]}, "run_times": {"this_property": ["Our DFT code, r²SCAN single point with Bader charges (32 atoms, 210 k-points, spin-polarised): 2.3 min on 16 vCPUs (AMD EPYC)."]}}